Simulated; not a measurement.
{"material": "amorphous Si₀.₆P₀.₄O₂.₂ on monolayer WS₂", "family": "amorphous insulators on monolayer channels", "design": {"channel": "WS2", "host": "Si", "guest": "P", "share": 0.4, "nitrogen": 0}, "what": "band alignment of amorphous Si₀.₆P₀.₄O₂.₂ and monolayer WS₂, as the mean of 3 stacks", "method": "A stack is periodic, with one perfect trigonal prismatic sheet of 12 formula units between the two faces of a film of the insulator. The film was melted and quenched alone by the learned potential PET-MAD, with every mass set to 25 u, and four hydrogens on each face, which extra anions balance (two H₂O in an oxide). Restraints kept it within 21 Å, the anions apart, and each hydrogen on an anion near its face. That potential, with D3's dispersion, laid the sheet on the film and set the stack's height. Then r²SCAN+rVV10 relaxed its atoms for up to about eight steps at Γ, and r²SCAN at one other k-point lined up the sheet and the film's middle by the potentials at their atoms. The insulator's edges are medians over 6 cells of the glass alone, which PET-MAD quenched and r²SCAN relaxed. They are from PBE0 with 1/ε∞ of exact exchange, in one snapshot of PET-MAD's zero-point and 300 K vibrations. The sheet is cut from the 2H crystal, as r²SCAN+rVV10 relaxes that. Its edges are the free sheet's in HSE06, each moved as spin–orbit coupling moves r²SCAN's. The code is our DFT code, but for the crystal, the spin–orbit shifts and the glass's ε∞, which are VASP's. VASP is version 6.6.1, in our patched build r9 for the channel, and its unpatched build for the permittivity. Stacks and cells of the glass are tested by their structures, with limits of our own, and those that fail are left out of the means. A stack fails if its film flew apart in the melt, if its film is polarised, if it holds a molecule of N₂, or if it partly crystallised. A cell of the glass fails for either of the last two reasons, and also counts as partly crystallised if neighbouring cations' bond-order vectors q₆ overlap by over 0.5 on average. One with a bond between two anions is also run in r²SCAN on 2×2×2 k-points, and fails unless it has a gap of at least 0.5 eV there. Any that fail several tests are counted under only one. The method's own check against measurements was made without these tests. A film counts as polarised if its ions' formal charges, such as −2 for O, add up to a dipole of over 15 e Å, or if its potential varies by over 1 eV with depth. That potential is r²SCAN's at the atoms, less the bulk glass's, averaged over each of six layers 3 Å deep, and without the part that the two surfaces share in the median of this design's films. In 1 of the 6 cells of the glass that count, the conduction edge passes over a different number of empty levels in the snapshot than at rest, so its shift with the vibrations is partly a change of level. The optical permittivity is from r²SCAN in VASP.", "check_against_measurements": {"summary": "This method failed its check, against 20 barriers for holes by photoemission on MoS₂ and WS₂ of one or more layers. A change of insulator was 1.31 eV off (root mean square), where 0.5 was allowed and predicting no change gives 1.28. The values were 1.0 eV off, and the worst, one each of TiO₂ and ZnO, 2.5 eV. Three changes of channel on silica were 0.95 eV off, against 0.57. Six conduction edges by internal photoemission were from 0.4 eV too low to 1.4 eV too high. These figures are from before hydrogen was tethered to the anions in the melt. The channel's gap, which the barrier for electrons subtracts, is unchecked, as are the density, the permittivity and the bonds.", "properties": {}}, "caveats": ["A stack has a gap if r²SCAN gives it over 0.3 eV at its one k-point. The others are averaged in, and the mean is unsound if they are the majority.", "By our own rule, a cell is partly crystallised if its cations' strongest Bragg peak is over half a perfect crystal's. Glassy ones have 0.15 to 0.4 of it, and some lie between.", "The hybrid's gaps of these glasses can miss those of real films by about 2 eV either way. Silica's is 9.9 eV against a measured 8.9 (Afanas'ev and Stesmans, 2000).", "The quick quench leaves defects in some films, such as molecules of water, or silicon with under four anions."], "caution": "Some of these results are doubtful; see the notes after them.", "against_photoemission": "This very pair wasn't compared. In the check's SiO₂ on monolayer WS₂, the barrier for holes is 0.97 eV above one group's measured value. In the check's SiO₂ on multilayer WS₂, the insulator's conduction edge over the channel's valence edge is 0.59 eV above one group's measured value, and the barrier for holes is 0.85 eV above one group's measured value. This design may miss by another amount.", "percent_of_stacks_with_a_gap": 100.0, "channel_gap_ev": 2.09, "values": {"electron_barrier_ev": 2.291, "hole_barrier_ev": 5.375, "insulator_gap_ev": 9.756, "density_g_cm3": 2.073, "optical_permittivity": 2.036}, "standard_errors_of_sampling": {"electron_barrier_ev": 0.277, "hole_barrier_ev": 0.297, "insulator_gap_ev": 0.191, "density_g_cm3": 0.064, "optical_permittivity": 0.044}, "standard_deviation_between_stacks_ev": 0.459, "with_the_glass_edges_from": {"r2scan": {"electron_barrier_ev": 1.064, "hole_barrier_ev": 2.449}, "hse06": {"electron_barrier_ev": 1.292, "hole_barrier_ev": 3.33}, "dielectric_dependent_pbe0_at_rest": {"electron_barrier_ev": 2.474, "hole_barrier_ev": 5.411}}, "tests_of_the_structures": {"stacks": {"calculated": 16, "passed": 3, "polarised": 13}, "cells_of_the_glass": {"calculated": 6, "passed": 6}}, "estimate_for_four_sheets": {"how": "No such stack was calculated. Four free sheets' edges are placed by the potentials at their outermost sheet's atoms, in the monolayer's line-up. They are from a 6×6 k-mesh, which can widen the gap by about 0.1 eV.", "electron_barrier_ev": 2.326, "hole_barrier_ev": 5.756, "channel_gap_ev": 1.674}, "definitions": "The barrier for holes is the channel's valence edge less the insulator's, and that for electrons is the insulator's conduction edge less the channel's. By our own rule, the glass's valence edge passes over one filled level for every 20 anions, which in oxides usually puts it 0.2 to 0.7 eV under the highest, and with nitrogen can put it further. Its conduction edge passes over up to as many empty levels that are spread over fewer than ten atoms.", "notes_on_the_results": {"caveats": ["The barriers rest on the dipoles of the film's faces, which the potential and the assumed amount of hydrogen set, and the standard errors leave that out. The potential feels no long-range field, and nothing keeps a film unpolarised. So a stack's barriers are for the film's middle, between faces whose own can differ by up to 1 eV in the stacks that count. An insulator that is grown on a sheet may meet it quite differently, and its screening of the sheet's gap isn't included."]}, "run_times": ["r²SCAN and HSE06 on the channel in our DFT code, 2 runs (3 to 12 atoms): 22 to 28 s each on 16 vCPUs (AMD EPYC, Intel Xeon).", "melt, quench and vibrations of the glass with PET-MAD, 6 runs (112 atoms): 1,747 to 2,928 s each on 4 vCPUs (AMD EPYC).", "r²SCAN relaxation of the glass in our DFT code, 6 runs (112 atoms): 203 to 771 s each on 16 vCPUs (AMD EPYC, Intel Xeon).", "levels of the glass in our DFT code, once with HSE06 and twice with dielectric-dependent PBE0, 6 runs (112 atoms): 220 to 717 s each on 16 vCPUs (AMD EPYC, Intel Xeon).", "melt and quench of the film with PET-MAD, 16 runs (140 atoms): 918 to 2,385 s each on 4 vCPUs (AMD EPYC, Intel Xeon).", "relaxation of the sheet on the film with PET-MAD and D3, 16 runs (176 atoms): 372 to 1,249 s each on 4 vCPUs (AMD EPYC, Intel Xeon).", "r²SCAN+rVV10 relaxation of the stack in our DFT code, 16 runs (176 atoms): 63 to 156 s each on 16 vCPUs (AMD EPYC)."]}